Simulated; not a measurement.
{"formula": "AgIn3Sb2Te2", "space_group": "P-4m2", "property": "Pockels effect", "method": {"name": "r²SCAN perturbation theory for χ⁽²⁾, the Raman tensors and the Born charges, and r²SCAN+rVV10 finite displacements for the vibrations at Γ, in a clamped cell at 0 K and at low optical frequency", "program": "The DFT code, with our own scripts for combining those by Veithen, Gonze and Ghosez's formula", "known_error": "The error of these figures isn't known, since our tests against measurement counted no such run."}, "notes": ["The remaining notes are on the crystal's structure and ground state.", "r²SCAN+rVV10 puts Cu's and Ag's filled d levels too high, so such a compound's gap is typically 0.6 to 1.1 eV too narrow, and can close."], "caution": "Some of these results are doubtful; see the notes after them.", "structure": {"cell": {"a": 4.579, "c": 13.006}, "sites": [["Ag", "1a", 0, 0, 0], ["In", "1d", 0, 0, 0.5], ["In", "2f", 0.5, 0.5, 0.2484], ["Sb", "2g", 0, 0.5, 0.3739], ["Te", "2g", 0, 0.5, 0.88]], "relaxed_in": "r²SCAN+rVV10", "starting_structure": "a calculated one, made by putting other elements into a structure from the Materials Project or the Crystallography Open Database and relaxing it with the learned potential PET-OMat"}, "values": {"largest_r_pm_per_V": null, "largest_n3r_pm_per_V": null, "largest_n3r_over_the_permittivity_along_the_field_pm_per_V": null}, "ground_state": {"method": "r²SCAN+rVV10", "program": "dft", "energy_above_hull_meV_per_atom": 12, "magnetic_order": "none"}, "notes_on_the_results": {"notes": ["This run failed a check, so its figures are only in these notes, as calculated, and aren't given as values. In r²SCAN+rVV10 the gap is only 0.10 eV, which is too small for us to rely on a response of third order. In r²SCAN+rVV10 the least direct gap is only 0.10 eV, which is too small for us to rely on a response of third order. In r²SCAN+rVV10 the gap is only 0.10 eV, which is too small for us to rely on the response to a field.", "The electrons' response keeps r²SCAN's own gap, which is about 0.1 eV on its k-mesh, though a mesh can miss the band edges. The cell is clamped, as above its acoustic resonances, so the part that a piezoelectric strain adds is left out.", "r in pm/V, with its electrons' and its ions' parts in brackets, and x, y and z along a, b and c: r₅₁ = −14.9 (−17.9, +3.04), r₁₃ = −14.4 (−16.4, +1.96), and symmetry gives the rest.", "The largest coefficient for any polarisation of the light and direction of the field is 17.0 pm/V, for light polarised at θ = 54° from z and φ = 0° from x, and a field at θ = 56° from z and φ = 0° from x. The clamped permittivity along that field is 16.4.", "Of that coefficient, taken as positive, the electrons give +20.1 pm/V and the ions −3.12. The ions' largest parts come from the vibrations at 179 cm⁻¹ (−1.19 pm/V, with its kinetic energy 52% on Sb and 48% on In), 153 cm⁻¹ (−1.09 pm/V, with 52% on Te and 47% on In) and 182 cm⁻¹ (−0.45 pm/V, with 52% on In and 47% on Sb).", "The electrons' refractive index n at low frequency is 3.776 for light polarised across c and 3.611 along it. A field E changes the refractive index n by −n³rE/2.", "The product n³r reaches 878 pm/V, for about the same light and field as r.", "The ratio of n³r to the clamped permittivity along the field reaches 54.7 pm/V, for light polarised at θ = 63° from z and φ = 0° from x, and a field at θ = 39° from z and φ = 0° from x. There n is 3.740, the clamped permittivity is 15.8, and r is 16.5 pm/V, of which the electrons give +19.3 pm/V and the ions −2.76. The ions' largest parts come from the vibrations at 179 cm⁻¹ (−0.77 pm/V, with its kinetic energy 52% on Sb and 48% on In) and 182 cm⁻¹ (−0.76 pm/V, with 52% on In and 47% on Sb).", "Spin–orbit coupling, which this response leaves out, closes the crystal's calculated gap, and if it closes the real one these values don't hold."]}, "run_times": {"this_property": ["r²SCAN DFPT Raman tensors and χ⁽²⁾ with their ground state (8 atoms, 50 k-points, 1,280-point k-mesh for the density and further k-points of its own for the field's response): 24 min on 16 vCPUs (AMD EPYC).", "r²SCAN+rVV10 finite-difference Γ-point phonons with their ground state (8 atoms, 128 k-points): 53 s on 16 vCPUs (AMD EPYC).", "r²SCAN DFPT permittivity and Born charges with their ground state (8 atoms, 128 k-points, 2,000-point k-mesh for the density and further k-points of its own for the field's response): 93 s on 16 vCPUs (AMD EPYC).", "Together these used 7.0 vCPU-hours."]}}